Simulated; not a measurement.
{"formula": "Y4BiSb2As", "space_group": "P2/m", "property": "Bader charges", "method": {"name": "r²SCAN+rVV10, with Bader's analysis of the density", "program": "our DFT code", "known_error": "In our tests on over 100 crystals, our DFT code's and VASP's mean charges of an element differed by 0.01 e in the median, and by about 0.3 e at most, in perchlorates, where our DFT code's match a calculation with all the electrons."}, "notes": ["A Bader charge is not an oxidation state: in a salt it's usually smaller, and in an alloy it also counts how the atoms share the space.", "Our own script averages the atoms' charges, and gives any maximum of the density on a bond between two like atoms of a non-metal or metalloid to those atoms.", "Electrons between the atoms, as in an electride, count as an atom's unless the density has a maximum there.", "The values leave out spin–orbit coupling."], "values": {"mean_charges_e": {"Y": 1.75, "Bi": -1.66, "Sb": -1.74, "As": -1.86}, "mean_basin_volumes_Å3": {"Y": 16.7, "Bi": 42.1, "Sb": 41.8, "As": 36.7}}, "structure": {"cell": {"a": 7.487, "b": 4.32, "c": 7.507, "beta": 109.39}, "sites": [["Y", "2m", 0.2405, 0, 0.7373], ["Y", "2n", 0.2471, 0.5, 0.2593], ["Bi", "1a", 0, 0, 0], ["Sb", "1e", 0.5, 0.5, 0], ["Sb", "1g", 0.5, 0, 0.5], ["As", "1f", 0, 0.5, 0.5]], "relaxed_in": "r²SCAN+rVV10", "starting_structure": "a calculated one from the Alexandria database"}, "ground_state": {"method": "r²SCAN+rVV10", "program": "our DFT code", "energy_above_hull_meV_per_atom": 33, "magnetic_order": "none"}, "run_times": {"this_property": ["Our DFT code, r²SCAN+rVV10 single point with Bader charges (8 atoms, 384 k-points): 14 s on 16 vCPUs (AMD EPYC)."]}}